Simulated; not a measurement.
{"formula": "Sr4Ti5Si4O22", "space_group": "C2/m", "property": "elastic stiffness", "method": {"name": "r²SCAN, from the stresses under strains of about 1% with the atoms relaxed, at 0 K", "program": "dft", "known_error": "In our tests of r²SCAN on semiconductors and insulators without moments, the bulk modulus was typically 6% from the measured one (167 crystals), and the shear modulus 4%, mostly too high (57)."}, "notes": ["The constants are the independent ones, in Voigt's notation, with x along a and y in the plane of a and b.", "The first three moduli are a polycrystal's, as Hill's means of Reuss's and Voigt's bounds, and they give the sound speeds and the Debye temperature. The hydrostatic bulk modulus is a single crystal's, in the limit of zero pressure. The minimum conductivity is Cahill's estimate of what vibrations alone would carry in the same solid fully disordered, at high temperature, and isn't the crystal's.", "An elastically stable crystal can still have unstable vibrations.", "The remaining notes are on the crystal's structure and ground state.", "The gap in r²SCAN is typically 20 to 30% too narrow, by our tests."], "values": {"bulk_modulus_GPa": 141, "shear_modulus_GPa": 64.3, "young_modulus_GPa": 168, "poisson_ratio": 0.3, "elastically_stable": true, "elastic_constants_GPa": {"C11": 171, "C12": 93.5, "C13": 118, "C22": 301, "C23": 67.9, "C33": 256, "C44": 54.6, "C55": 57.5, "C66": 79.4, "C15": -3.8, "C25": -4.1, "C35": -0.5, "C46": 4.9}, "density_g_per_cm3": 4.11, "hydrostatic_bulk_modulus_GPa": 139, "bulk_modulus_bounds_GPa": [139, 143], "shear_modulus_bounds_GPa": [60.5, 68.2], "universal_anisotropy_index": 0.67, "bulk_over_shear_modulus": 2.19, "young_moduli_along_x_y_z_GPa": [103, 250, 174], "linear_compressibilities_along_x_y_z_per_TPa": [3.66, 1.8, 1.74], "longitudinal_sound_speed_km_per_s": 7.43, "transverse_sound_speed_km_per_s": 3.96, "mean_sound_speed_km_per_s": 4.42, "debye_temperature_K": 572, "minimum_lattice_thermal_conductivity_W_per_m_K": 1.6}, "structure": {"cell": {"a": 13.962, "b": 5.631, "c": 11.887, "beta": 114.35}, "sites": [["Sr", "4i", 0.265, 0, 0.233], ["Sr", "4i", 0.4538, 0, 0.7604], ["Ti", "2a", 0, 0, 0], ["Ti", "4h", 0, 0.2574, 0.5], ["Ti", "4i", 0.2265, 0, 0.4995], ["Si", "4i", 0.0943, 0, 0.7701], ["Si", "4i", 0.3427, 0, 0.9534], ["O", "4i", 0.0302, 0, 0.8563], ["O", "4i", 0.0951, 0, 0.5004], ["O", "4i", 0.2215, 0, 0.8449], ["O", "4i", 0.3534, 0, 0.0905], ["O", "4i", 0.4075, 0, 0.5006], ["O", "8j", 0.0635, 0.2348, 0.6819], ["O", "8j", 0.1055, 0.2604, 0.0814], ["O", "8j", 0.2083, 0.2499, 0.3819]], "relaxed_in": "r²SCAN", "starting_structure": "a measured one from the Crystallography Open Database"}, "ground_state": {"method": "r²SCAN", "program": "dft", "energy_above_hull_meV_per_atom": 0, "magnetic_order": "none"}, "run_times": {"this_property": ["r²SCAN relaxation in a fixed cell for the elastic constants, 2 runs (35 atoms, 50 k-points, 6 steps): 1.7 to 2.1 min each on 4 vCPUs (Intel Xeon 6975P-C).", "r²SCAN relaxation in a fixed cell for the elastic constants, 3 runs (35 atoms, 50 k-points): from 16 s (4 steps) to 46 s (6 steps) on 16 vCPUs, summing to 80 s.", "r²SCAN relaxation in a fixed cell for the elastic constants, 4 runs (35 atoms, 50 k-points): from 4 s to 7 s (both of those: 6 steps) on one H100 GPU, summing to 20 s.", "Together these used 36 vCPU-minutes and 20 s of an H100."]}}